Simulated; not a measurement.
{"step": "Al(CH3)(Cp)* → Al(Cp)* + CH3*", "abbreviations": {"Cp": "cyclopentadienyl, C5H5"}, "face": "RuAl(100)", "about": "Part of a network of reactions for the thermal atomic layer deposition of RuAl on itself. The slab was cut from the crystal at rev-vdW-DF2's lattice (a = 2.993 Å), and is 8.8 Å thick, with its lowest 57% of atoms held and Al outermost. In rev-vdW-DF2 it had the lowest surface energy of 8 endings of 5 low-index faces that aren't polar, each in its smallest cell, at chemical potentials midway between those of the film's equilibria with its two neighbouring solids. In rev-vdW-DF2's tests of this slab with Cl, CO and an adatom, a finer k-mesh than the energies' moved an energy of adsorption by up to 0.02 eV (0.9%), a wider cell (where the site was the same) by 0.02 eV (0.9%), and more held layers by 0.02 eV (1.2%), where the percentages are of those energies' mean size.", "method": "Plane-wave PAW DFT in our DFT code. rev-vdW-DF2 made the structures and vibrations, from starts that learned potentials proposed, and r²SCAN+rVV10, optB88-vdW and RPBE are single points on those structures. optB88-vdW is close kin to rev-vdW-DF2, so their agreement shows little, and RPBE has no dispersion, so it binds large fragments too weakly. A star marks what is adsorbed. Each fragment is alone in its cell on a clean face, where a film that grows is crowded and rough. Energies are electronic, with no zero-point energy unless they say so. The slab is Al48Ru36, with its lowest 48 atoms held, in a cell of 1.07 nm² by 27.5 Å, with a dipole correction. Its k-mesh is 2×2 shifted for structures and 3×3 for energies, which are extrapolated from a Gaussian smearing of 0.2 eV. Each energy had a search for lower electronic states. rev-vdW-DF2's also tested for a magnet, and the other methods have spin only where it found one. Wavenumbers are with the slab held still, so by the reduced mass the stretch of a bond to one of its atoms is too low, by up to about half where that atom is much the lighter. Reactants and products are each at their lowest found, and apart, from runs that aren't among those timed here. Atoms count as bonded within 1.22 times the sum of their covalent radii plus 0.1 Å, and hollows of different stacking aren't told apart.", "search": "The learned potential PET-MAD began 18 scans and 40 guesses with the bonds half made, and refined the lowest, which it also tried at 24 other places. Another learned potential climbed from 32 copies of the lowest tops. DFT tried 3 of the lowest paths, and a lower one may exist. Moves between sites and conformers are taken to be faster than the step. One calculator jumped between all these structures, which is the likely cause of any warning on its trajectory's energy.", "known_errors": ["Against 15 barriers of small molecules on Ru, Rh, Ir and NiAl, derived from measurements (three are those of functionals that match molecular beams, one of them RPBE), the mean absolute error was 0.41 eV (46% of the mean size) in rev-vdW-DF2, 0.50 (55%) in r²SCAN+rVV10, 0.35 (39%) in optB88-vdW and 0.16 (18%) in RPBE. On average rev-vdW-DF2 put the 7 from the gas 0.56 eV (77%) too low, the 5 splittings on the surface 0.29 eV (31%) too low and the 3 recombinations 0.28 eV (22%) too high. In rev-vdW-DF2, 29 differences between them of over 0.2 eV (0.87 on average) were 58% off, and 86% had the right sign. So rev-vdW-DF2 missed our pass mark (0.2 eV and 25%, with differences under 50% off and 85% right in sign). RPBE met it. Trends between faces are barely tested. No measured case had a halogen, a precursor or a large ligand, or was on Mo or a silicide.", "In all 26 whole reactions that were checked against tabulated enthalpies (of metal halides, carbonyls and RuO₄), all four methods put the way from the gaseous precursor to the film too far uphill, by a mean 1.6 to 1.9 eV a molecule (47% to 57% of the mean size). Their spread doesn't show this error, and how it's shared among the steps is unknown.", "A random 162 steps were searched again on PET-MAD alone, about three times as hard and from another seed. In rev-vdW-DF2 its top was over 0.1 eV lower (about 14% of a typical barrier) in 24, and that much higher in 11. Only 10 of the lower ones were converged saddles that lead to the products, and those were at most 0.5 eV lower.", "As a test of the program alone, VASP made r²SCAN+rVV10 single points on the same structures for 1099 steps of smaller fragments without spin. Its barriers differed from our DFT code's by a mean 0.004 eV (0.6% of their mean size), and by at most 0.03."], "outcome": "The top is a saddle that was converged on DFT's forces, with a negative curvature along its mode. DFT relaxations from its two sides gave the structures before and after it. Those could stop at 0.05 eV/Å, so either may be a shelf and no true minimum.", "top_above_the_reactants_eV": {"rev-vdW-DF2": 0.56, "r²SCAN+rVV10": 0.54, "optB88-vdW": 0.5, "RPBE": 0.29, "range": "0.27 eV, 57% of their mean size (0.06 eV without RPBE)"}, "reaction_energy_eV": {"rev-vdW-DF2": 0.49, "r²SCAN+rVV10": 0.7, "optB88-vdW": 0.41, "RPBE": -0.12, "range": "0.82 eV, 191% of their mean size (0.29 eV without RPBE)", "signs": "differ, but only by RPBE's"}, "rates": {"about": "By transition-state theory, at kT/h over the highest in free energy of the top and the two sides, with no tunnelling, diffusion or count of equivalent paths. Where two fragments meet, a constant is per site, and is to be multiplied by both coverages. The adsorbate's atoms vibrate harmonically on a rigid slab, with imaginary modes and those under 50 cm⁻¹ raised to that, which understates the entropy of what is loosely bound.", "°C": [200, 300, 400], "forward": {"rev-vdW-DF2_zero_point_change_to_the_top_eV": 0.06, "rev-vdW-DF2_prefactor_over_the_top_at_300_°C_per_s": "2.1e+13", "log10_rate_constant_per_s": {"rev-vdW-DF2": [6.7, 7.9, 8.7], "r²SCAN+rVV10": [6.9, 8.0, 8.8], "optB88-vdW": [7.3, 8.4, 9.1], "RPBE": [9.5, 10.2, 10.7], "range": [2.8, 2.3, 2.0], "range_without_RPBE": [0.6, 0.5, 0.4]}}, "backward": {"rev-vdW-DF2_zero_point_change_to_the_top_eV": 0.01, "rev-vdW-DF2_prefactor_over_the_top_at_300_°C_per_s": "9.8e+10", "log10_rate_constant_per_s": {"rev-vdW-DF2": [10.2, 10.3, 10.4], "r²SCAN+rVV10": [12.6, 12.3, 12.1], "optB88-vdW": [9.9, 10.0, 10.2], "RPBE": [6.5, 7.2, 7.8], "range": [6.1, 5.1, 4.3], "range_without_RPBE": [2.7, 2.3, 1.9]}}}, "in_rev-vdW-DF2": {"apart": {"Al(CH3)(Cp)*": "Al to 4 Al and 1 Ru; C to 1 Al (×4)", "Al(Cp)*": "Al to 1 Al", "CH3*": "C to 1 Al"}, "along_the_path": {"before": {"eV_against_the_top_on_the_structures_mesh": -0.26, "parting_Al1–C2_Å": 2.07, "bonded": "Al to 4 Al and 1 Ru; C to 1 Al"}, "top": {"eV_against_the_top_on_the_structures_mesh": 0.0, "parting_Al1–C2_Å": 2.87, "bonded": "Al to 4 Al and 1 Ru; C to 1 Al"}, "after": {"eV_against_the_top_on_the_structures_mesh": 0.0, "parting_Al1–C2_Å": 2.95, "bonded": "Al to 4 Al and 1 Ru; C to 1 Al"}}, "at_the_top": {"bonds_to_the_slab_Å": {"Al1–Ru(s)": [2.36], "Al1–Al(s)": [2.79, 2.83, 2.87, 2.88], "C2–Al(s)": [2.07]}, "own_bonds_Å": {"Al1–C6": 2.41, "Al1–C8": 2.19, "C6–C8": 1.42, "Al1–C10": 2.21, "C8–C10": 1.44, "Al1–C12": 2.44, "C10–C12": 1.42, "Al1–C14": 2.55, "C6–C14": 1.42, "C12–C14": 1.42}, "bader_charge_e": 0.06, "bader_charges_e": {"Al1": 1.65, "C2": -0.71, "C6": -0.16, "C8": -0.29, "C10": -0.29, "C12": -0.14, "C14": -0.17}, "work_function_eV": {"clean": 3.36, "with_it": 3.11}, "d_band_centre_of_the_bonded_atoms_when_clean_eV": -1.24, "largest_move_of_a_slab_atom_Å": 0.66, "wavenumbers_cm-1": "36 40 46 101 111 136 143 170 197 221 229 407 459 575 578 591 608 768 770 806 830 837 862 874 992 1003 1050 1051 1113 1155 1240 1335 1345 1399 1412 1418 1419 2901 2959 2992 3106 3129 3133 3144 3158", "structure_Å": "Al1 0.00 0.00 1.75; C2 2.73 0.57 2.41; H3 2.54 -0.32 3.03; H4 3.83 0.70 2.42; H5 2.33 1.45 2.94; C6 -1.54 0.88 3.39; H7 -1.97 1.87 3.28; C8 -0.22 0.59 3.85; H9 0.50 1.31 4.22; C10 -0.04 -0.84 3.80; H11 0.84 -1.38 4.12; C12 -1.25 -1.40 3.32; H13 -1.43 -2.46 3.12; C14 -2.16 -0.35 3.06; H15 -3.18 -0.46 2.68; Ru(s) 0.08 0.02 -0.60; Al(s) 0.52 -2.26 0.06; Al(s) -0.39 2.30 0.07; Al(s) 2.38 0.49 0.37; Al(s) -2.20 -0.44 0.03"}}, "notes": ["In r²SCAN+rVV10 the top lies below the reactants or the products, so the barrier is only the rise to the higher of those."], "doubts": ["Some of these results are doubtful; see the notes after them."], "notes_on_the_results": {"doubts": ["On a rigid slab the saddle has no imaginary mode, so its lowest one is left out of the rates."]}, "run_times": ["a search for a fragment's poses with the learned potential PET-MAD (99 atoms): 709 s on 16 vCPUs (AMD EPYC).", "a search for a step's saddles with the learned potential PET-MAD (99 atoms): 1,778 s on 16 vCPUs (AMD EPYC).", "rev-vdW-DF2 search for a saddle and its ends in our DFT code, with the learned potential PET-MAD choosing the steps, 2 runs (99 atoms): 376 to 596 s each on 16 vCPUs (AMD EPYC).", "rev-vdW-DF2 relaxation of a slab in our DFT code (84 atoms): 28 s on 16 vCPUs (AMD EPYC).", "rev-vdW-DF2 single point on a slab in our DFT code, with a search for lower electronic states, 3 runs (84 to 99 atoms): 16 to 294 s each on 16 vCPUs (AMD EPYC).", "r²SCAN+rVV10 single point on a slab in our DFT code, with a search for lower electronic states, 2 runs (84 to 99 atoms): 105 to 153 s each on 16 vCPUs (AMD EPYC).", "optB88-vdW single point on a slab in our DFT code, with a search for lower electronic states, 2 runs (84 to 99 atoms): 30 to 45 s each on 16 vCPUs (AMD EPYC).", "RPBE single point on a slab in our DFT code, with a search for lower electronic states, 2 runs (84 to 99 atoms): 25 to 43 s each on 16 vCPUs (AMD EPYC).", "searches for saddles and their ends with a learned potential, and not DFT (99 atoms): 25 s on one shared H100.", "rev-vdW-DF2 force constants of an adsorbate by finite differences in our DFT code, 3 runs (99 atoms): 454 to 613 s each on 16 vCPUs (AMD EPYC)."]}